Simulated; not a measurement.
{"series": "Permittivity and gap: perovskite CaTiO₃ with 6 Sr for Ca and 6 M for Ti in 8 formula units, with its cations in a quasi-random order, stress-free", "what_changes": "M", "about": "These values are gathered from the members' own records, and the series may have further members that aren't given here. A pair of members is compared in the methods that have both. The methods disagree on it if two put it in opposite orders, each by more than any stated margin, and it's otherwise too close to tell if one is within that margin. Signs are counted likewise. A percentage is null where the mean size is within the margin. Agreement between methods doesn't show that they're right.", "quantities": [{"quantity": "1000 over the mean static permittivity", "methods_and_checks": ["DFT in VASP at 0 K, in small ordered cells, from structures that the learned potential PET-MAD proposed. Each functional has its own relaxations. A ferroelectric cell's permittivity is that of one frozen domain. So a dopant or strain that makes it more polar can lower it here, and yet raise it at room temperature, by bringing the Curie point nearer. No such permittivity has a check against measurements. Of the checks against measurements that bear on such cells, r²SCAN+rVV10 passed 2 and missed 1, as the members' records say. It missed the check of changes with doping and alloying. A doped cell is one arrangement in one shape of cell, either of which can decide the sign of a change. Undoped CaTiO₃'s permittivity in r²SCAN+rVV10 is about 290 to 590 along its axes, against a measured 170 at room temperature (quoted by Železný and others)."], "members": [{"member": "Hf", "note": "As the cell repeats, its remaining Ca and Ti atoms form endless rows of sites under 4 Å apart. Its own record lists a doubt."}, {"member": "Zr", "note": "As the cell repeats, its remaining Ca and Ti atoms form endless rows of sites under 4 Å apart. Its own record lists a doubt."}]}, {"quantity": "the permittivity between fields of ±1 MV/cm along the most polarisable axis", "methods_and_checks": ["DFT in VASP at 0 K, in small ordered cells, from structures that the learned potential PET-MAD proposed. Each functional has its own relaxations. For such cells it has no check against measurements. A doped cell is one arrangement in one shape of cell, either of which can decide the sign of a change."], "members": [{"member": "Hf", "note": "As the cell repeats, its remaining Ca and Ti atoms form endless rows of sites under 4 Å apart. Its own record lists a doubt."}, {"member": "Zr", "note": "As the cell repeats, its remaining Ca and Ti atoms form endless rows of sites under 4 Å apart. Its own record lists a doubt."}]}, {"quantity": "the gap, in eV", "methods_and_checks": ["DFT in VASP at 0 K, in small ordered cells, from structures that the learned potential PET-MAD proposed. Each functional has its own relaxations, but for the hybrids and any G₀W₀, which are on the r²SCAN+rVV10 structures. Of the checks against measurements that bear on such cells, HSE06 passed 1 and missed none, as the members' records say. A doped cell is one arrangement in one shape of cell, either of which can decide the sign of a change."], "members": [{"member": "Hf", "note": "As the cell repeats, its remaining Ca and Ti atoms form endless rows of sites under 4 Å apart. Its own record lists a doubt.", "r²SCAN+rVV10": 3.52, "PBEsol": 3.13, "LDA": 3.07, "HSE06": 4.7, "dielectric-dependent hybrid": 5.09}, {"member": "Zr", "note": "As the cell repeats, its remaining Ca and Ti atoms form endless rows of sites under 4 Å apart. Its own record lists a doubt.", "r²SCAN+rVV10": 3.53, "PBEsol": 3.11, "LDA": 3.08, "HSE06": 4.69, "dielectric-dependent hybrid": 5.01}], "agreement": {"margin": 0.02, "all methods": {"on_each_member's_sign": {"agree": 2, "disagree": 0}, "on_each_pair's_order": {"agree": 0, "disagree": 0, "too_close_to_tell": 1}}, "PBEsol against r²SCAN+rVV10": {"on_each_member's_sign": {"agree": 2, "disagree": 0}, "on_each_pair's_order": {"agree": 0, "disagree": 0, "too_close_to_tell": 1}, "mean_difference": -0.405, "mean_absolute_difference_as_percent_of_the_mean_size": 11.5, "mean_absolute_difference_in_changes_between_members_as_percent_of_their_mean_size": null}, "LDA against r²SCAN+rVV10": {"on_each_member's_sign": {"agree": 2, "disagree": 0}, "on_each_pair's_order": {"agree": 0, "disagree": 0, "too_close_to_tell": 1}, "mean_difference": -0.45, "mean_absolute_difference_as_percent_of_the_mean_size": 12.8, "mean_absolute_difference_in_changes_between_members_as_percent_of_their_mean_size": null}, "HSE06 against r²SCAN+rVV10": {"on_each_member's_sign": {"agree": 2, "disagree": 0}, "on_each_pair's_order": {"agree": 0, "disagree": 0, "too_close_to_tell": 1}, "mean_difference": 1.17, "mean_absolute_difference_as_percent_of_the_mean_size": 33.2, "mean_absolute_difference_in_changes_between_members_as_percent_of_their_mean_size": null}, "dielectric-dependent hybrid against r²SCAN+rVV10": {"on_each_member's_sign": {"agree": 2, "disagree": 0}, "on_each_pair's_order": {"agree": 0, "disagree": 0, "too_close_to_tell": 1}, "mean_difference": 1.52, "mean_absolute_difference_as_percent_of_the_mean_size": 43.3, "mean_absolute_difference_in_changes_between_members_as_percent_of_their_mean_size": null}}}]}